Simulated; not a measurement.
{"step": "Hf(CH3O)(CH3)* → Hf(CH3O)* + CH3*", "face": "HfN(100)", "about": "Part of a network of reactions for the thermal atomic layer deposition of HfN on itself. The slab was cut from the crystal at rev-vdW-DF2's lattice (a = 4.529 Å), and is 6.9 Å thick, with its lowest 50% of atoms held and Hf and N outermost. In rev-vdW-DF2 it had the lowest surface energy of 6 endings with the film's own formula, of 6 low-index faces that aren't polar, each in its smallest cell. In rev-vdW-DF2's tests of this slab with Cl, CO and an adatom, a finer k-mesh than the energies' moved an energy of adsorption by up to 0.02 eV (1.1%), a wider cell (where the site was the same) by 0.01 eV (0.6%), and more held layers by 0.07 eV (3.0%), where the percentages are of those energies' mean size. Its low work function can bring the program's warning of density in the vacuum, but 7.5 Å more vacuum moved the energies of NH₃, NH₂ and Br by at most 0.001 eV (0.1% of their binding). Vibrations are taken on a rigid slab, so by the reduced mass the stretch of a bond to one of its N, other than H's, can be a quarter or more too low.", "method": "Plane-wave PAW DFT in our DFT code. rev-vdW-DF2 made the structures and vibrations, from starts that learned potentials proposed, and r²SCAN+rVV10, optB88-vdW and RPBE are single points on those structures. optB88-vdW is close kin to rev-vdW-DF2, so their agreement shows little, and RPBE has no dispersion, so it binds large fragments too weakly. A star marks what is adsorbed. Each fragment is alone in its cell on a clean face, where a film that grows is crowded and rough. Energies are electronic, with no zero-point energy unless they say so. The slab is Hf40N40, with its lowest 40 atoms held, in a cell of 1.03 nm² by 25 Å, with a dipole correction. Its k-mesh is 2×2 shifted for structures and 3×3 for energies, which are extrapolated from a Gaussian smearing of 0.2 eV. Each energy had a search for lower electronic states. rev-vdW-DF2's also tested for a magnet, and the other methods have spin only where it found one. Wavenumbers are with the slab held still, so by the reduced mass the stretch of a bond to one of its atoms is too low, by up to about half where that atom is much the lighter. Reactants and products are each at their lowest found, and apart, from runs that aren't among those timed here. Atoms count as bonded within 1.22 times the sum of their covalent radii plus 0.1 Å, and hollows of different stacking aren't told apart.", "search": "The learned potential PET-MAD began 18 scans and 40 guesses with the bonds half made, and refined the lowest, which it also tried at 24 other places. Another learned potential climbed from 32 copies of the lowest tops. DFT tried 2 of the lowest paths, and a lower one may exist. Moves between sites and conformers are taken to be faster than the step. One calculator jumped between all these structures, which is the likely cause of any warning on its trajectory's energy.", "known_errors": ["Against 15 barriers of small molecules on Ru, Rh, Ir and NiAl, derived from measurements (three are those of functionals that match molecular beams, one of them RPBE), the mean absolute error was 0.41 eV (46% of the mean size) in rev-vdW-DF2, 0.50 (55%) in r²SCAN+rVV10, 0.35 (39%) in optB88-vdW and 0.16 (18%) in RPBE. On average rev-vdW-DF2 put the 7 from the gas 0.56 eV (77%) too low, the 5 splittings on the surface 0.29 eV (31%) too low and the 3 recombinations 0.28 eV (22%) too high. In rev-vdW-DF2, 29 differences between them of over 0.2 eV (0.87 on average) were 58% off, and 86% had the right sign. So rev-vdW-DF2 missed our pass mark (0.2 eV and 25%, with differences under 50% off and 85% right in sign). RPBE met it. Trends between faces are barely tested. No measured case had a halogen, a precursor or a large ligand, or was on Mo or a silicide.", "In all 26 whole reactions that were checked against tabulated enthalpies (of metal halides, carbonyls and RuO₄), all four methods put the way from the gaseous precursor to the film too far uphill, by a mean 1.6 to 1.9 eV a molecule (47% to 57% of the mean size). Their spread doesn't show this error, and how it's shared among the steps is unknown.", "A random 162 steps were searched again on PET-MAD alone, about three times as hard and from another seed. In rev-vdW-DF2 its top was over 0.1 eV lower (about 14% of a typical barrier) in 24, and that much higher in 11. Only 10 of the lower ones were converged saddles that lead to the products, and those were at most 0.5 eV lower.", "As a test of the program alone, VASP made r²SCAN+rVV10 single points on the same structures for 1099 steps of smaller fragments without spin. Its barriers differed from our DFT code's by a mean 0.004 eV (0.6% of their mean size), and by at most 0.03."], "outcome": "The top is a saddle that was converged on DFT's forces, with a negative curvature along its mode. DFT relaxations from its two sides gave the structures before and after it. Those could stop at 0.05 eV/Å, so either may be a shelf and no true minimum.", "top_above_the_reactants_eV": {"rev-vdW-DF2": 1.49, "r²SCAN+rVV10": 1.55, "optB88-vdW": 1.44, "RPBE": 1.5, "range": "0.11 eV, 7% of their mean size (0.11 eV without RPBE)"}, "reaction_energy_eV": {"rev-vdW-DF2": 1.03, "r²SCAN+rVV10": 0.89, "optB88-vdW": 0.94, "RPBE": 0.78, "range": "0.25 eV, 27% of their mean size (0.14 eV without RPBE)", "signs": "agree"}, "rates": {"about": "By transition-state theory, at kT/h over the highest in free energy of the top and the two sides, with no tunnelling, diffusion or count of equivalent paths. Where two fragments meet, a constant is per site, and is to be multiplied by both coverages. The adsorbate's atoms vibrate harmonically on a rigid slab, with imaginary modes and those under 50 cm⁻¹ raised to that, which understates the entropy of what is loosely bound.", "°C": [200, 300, 400], "forward": {"rev-vdW-DF2_zero_point_change_to_the_top_eV": -0.01, "rev-vdW-DF2_prefactor_over_the_top_at_300_°C_per_s": "7.3e+12", "log10_rate_constant_per_s": {"rev-vdW-DF2": [-2.9, -0.1, 1.8], "r²SCAN+rVV10": [-3.6, -0.7, 1.4], "optB88-vdW": [-2.3, 0.3, 2.2], "RPBE": [-3.0, -0.2, 1.8], "range": [1.3, 1.0, 0.8], "range_without_RPBE": [1.3, 1.0, 0.8]}}, "backward": {"rev-vdW-DF2_zero_point_change_to_the_top_eV": -0.02, "rev-vdW-DF2_prefactor_over_the_top_at_300_°C_per_s": "9.2e+11", "log10_rate_constant_per_s": {"rev-vdW-DF2": [7.3, 8.1, 8.7], "r²SCAN+rVV10": [5.1, 6.3, 7.2], "optB88-vdW": [6.8, 7.7, 8.4], "RPBE": [4.5, 5.8, 6.7], "range": [2.8, 2.3, 2.0], "range_without_RPBE": [2.2, 1.8, 1.5]}}}, "in_rev-vdW-DF2": {"apart": {"Hf(CH3O)(CH3)*": "Hf to 4 Hf and 1 N; C to 1 Hf; O to 1 Hf", "Hf(CH3O)*": "Hf to 4 Hf and 1 N; O to 1 Hf", "CH3*": "C to 1 Hf"}, "along_the_path": {"before": {"eV_against_the_top_on_the_structures_mesh": -1.45, "parting_Hf1–C2_Å": 2.26, "bonded": "Hf to 4 Hf and 1 N; C to 1 Hf; O to 1 Hf"}, "top": {"eV_against_the_top_on_the_structures_mesh": 0.0, "parting_Hf1–C2_Å": 3.87, "bonded": "Hf to 4 Hf and 1 N; C to 2 Hf; O to 1 Hf"}, "after": {"eV_against_the_top_on_the_structures_mesh": -0.46, "parting_Hf1–C2_Å": 5.02, "bonded": "Hf to 4 Hf and 1 N; C to 1 Hf; O to 1 Hf"}}, "at_the_top": {"bonds_to_the_slab_Å": {"Hf1–N(s)": [2.11], "Hf1–Hf(s)": [3.05, 3.1, 3.13, 3.18], "C2–Hf(s)": [2.48, 2.65], "O10–Hf(s)": [2.22]}, "own_bonds_Å": {"Hf1–O10": 2.05, "C6–O10": 1.43}, "bader_charge_e": -0.62, "bader_charges_e": {"Hf1": 0.75, "C2": -0.5, "C6": 0.48, "O10": -1.22}, "work_function_eV": {"clean": 2.87, "with_it": 2.8}, "d_band_centre_of_the_bonded_atoms_when_clean_eV": 1.44, "largest_move_of_a_slab_atom_Å": 0.23, "wavenumbers_cm-1": "206i 63 67 71 116 137 140 154 182 196 280 326 345 417 571 991 1119 1124 1139 1341 1386 1409 1432 1438 2718 2889 2889 2958 2971 2985", "structure_Å": "Hf1 0.00 0.00 2.07; C2 -0.59 -3.83 2.10; H3 -0.82 -4.91 2.30; H4 0.29 -3.57 2.71; H5 -1.47 -3.34 2.55; C6 1.90 2.35 3.06; H7 2.90 1.96 2.76; H8 1.70 2.05 4.10; H9 1.91 3.45 2.99; O10 0.89 1.84 2.18; Hf(s) 0.93 2.01 -0.03; Hf(s) 1.98 -1.12 -0.04; Hf(s) -2.14 0.91 -0.02; Hf(s) -1.06 -2.21 0.05; N(s) -0.08 -0.09 -0.04; Hf(s) -0.11 -5.06 -0.01"}}, "run_times": ["a search for a fragment's poses with the learned potential PET-MAD (90 atoms): 472 s on 16 vCPUs (AMD EPYC).", "a search for a step's saddles with the learned potential PET-MAD (90 atoms): 1,628 s on 16 vCPUs (Intel Xeon).", "rev-vdW-DF2 search for a saddle and its ends in our DFT code, with the learned potential PET-MAD choosing the steps (90 atoms): 1,268 s on 16 vCPUs (Intel Xeon).", "rev-vdW-DF2 relaxation of a slab in our DFT code (80 atoms): 41 s on 16 vCPUs (AMD EPYC).", "rev-vdW-DF2 single point on a slab in our DFT code, with a search for lower electronic states, 3 runs (80 to 90 atoms): 50 to 641 s each on 16 vCPUs (AMD EPYC, Intel Xeon).", "r²SCAN+rVV10 single point on a slab in our DFT code, with a search for lower electronic states, 2 runs (80 to 90 atoms): 185 to 236 s each on 16 vCPUs (AMD EPYC).", "optB88-vdW single point on a slab in our DFT code, with a search for lower electronic states, 2 runs (80 to 90 atoms): 68 to 129 s each on 16 vCPUs (AMD EPYC).", "RPBE single point on a slab in our DFT code, with a search for lower electronic states, 2 runs (80 to 90 atoms): 60 to 133 s each on 16 vCPUs (AMD EPYC).", "searches for saddles and their ends with a learned potential, and not DFT (90 atoms): 23 s on one shared H100.", "rev-vdW-DF2 force constants of an adsorbate by finite differences in our DFT code, 2 runs (90 atoms): 536 to 756 s each on 16 vCPUs (AMD EPYC)."]}